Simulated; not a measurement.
{"property": "formation energy and charge levels of a defect in a 2D semiconductor or insulator", "host": "monolayer MoSe₂ (2H)", "formula": "MoSe2", "defect": "Ru on a site of Mo", "symbol": "Ru_Mo", "series": ["Atoms on a site of Mo, in monolayer MoSe₂, with what is put in changing", "Monolayers with Ru on the site of a cation, with the host changing"], "method": "Plane-wave PAW DFT in our DFT code, on a free-standing monolayer that repeats only in its plane, with no symmetry and no vibrations. r²SCAN+rVV10 made 73 rough relaxations in a cell of 48 sites at one k-point, from different sites, remade bonds, random moves and net spins, and from the lowest neutral shapes among 120 relaxations in the learned potential PET-MAD and in another. r²SCAN+rVV10 relaxed the lowest few at each charge in the main cell of 108 sites at Γ, and HSE06, which has no dispersion here, relaxed the lowest few of those, and each charge's shape at the next. r²SCAN+rVV10 also tried HSE06's lowest. rev-vdW-DF2 relaxed only r²SCAN+rVV10's lowest, or failing that HSE06's. Each of these three functionals has its own lattice, which is held. Forces were brought under 0.025 eV/Å. The charges from −2 to +2 were tried. The screened hybrid is a single point on HSE06's structure. It is r²SCAN with a share of exact exchange that follows the sheet's calculated screening, from 6% at short range to 100% at long range. Spin–orbit coupling is only in the values that name it, which are single points with any moment along the normal. Each listed charge's lowest state in the main cell was tested by our DFT code's search for lower electronic states. A charged cell is corrected to a lone defect by our own form of the dielectric-slab correction (after Komsa and others, Phys. Rev. X 4, 031044), with r²SCAN+rVV10's static polarisabilities and the far atoms' potentials.", "lab_check_and_known_error": "This kind missed its lab check for levels, sites and ionisation energies, and passed it for the type of doping. The levels were measured by tunnelling in Mo and W dichalcogenides on substrates, while these sheets are free, and are themselves uncertain by 0.1 to 0.35 eV. With spin–orbit shifts added, HSE06's one-electron levels missed 21 measured depths by 0.30 eV on average (14% of the gap, against a mark of 10%), mostly by being shallower, and ordered 87% of clearly different pairs rightly. Its charge transition levels missed 12 by 0.29 eV (15%), the screened hybrid's by 0.27 (14%), and both ordered only 55% rightly. HSE06 had the measured type of doping in 24 of 26 cases, and the site, shape or spin in 10 of 14, some of them measured on thicker crystals, and two hosts' ionisation energies missed by 3% on average. Before doubtful measurements were set aside those were 25 of 29, 10 of 15 and, for three hosts, 6%. No formation energy was checked against a measurement. In r²SCAN+rVV10, and mostly in Mo and W dichalcogenides, a cell about twice as large moved formation energies and levels by 0.02 eV on average (under 1% of the mean energy or gap), though a shallow carrier's can move by 0.2. In that functional VASP repeated 49 formation energies to 0.02 eV on average (0.7% of their mean size), and 99 levels to under 0.01 eV (0.3% of the gap). In 59 cases from across this kind, a search with three times the starts found an HSE06 state that was over 0.1 eV lower (4% of a typical gap) at 10 of 195 charges, by up to 0.85 eV, though at none in a Mo or W dichalcogenide.", "definitions": "A defect counts as named while its guests stay near their sites and no other atom leaves its own by most of a bond. Other defects of the same atoms, such as swaps, weren't searched in full. Charge transition levels are thermodynamic, between the lowest shapes and spins found at each charge, and include the weakly screened energy of charging a sheet in vacuum. Of the band gaps, only the screened hybrid's and G₀W₀'s have that energy too, so a level just beyond another method's edge (a negative depth) can be inside a free sheet's gap. The screened hybrid's depths can be a few tenths of an eV too large, as its gap is mostly wider than G₀W₀'s and lacks spin–orbit coupling. A substrate or a dielectric would narrow the gap, and make donors and acceptors shallower. A carrier spreads over the cell if its mean weight on the outer half of the atoms is over 60% of that on all. A charge that is only such a carrier isn't counted, and a method that doesn't hold a charge has no value for its levels. A defect that is positive at mid-gap acts as a donor, and one that is negative as an acceptor, while a neutral one may still be a deep trap. There two charges are given where a level lies within 0.1 eV, and a neutral defect's spread carrier counts as given up. The screening length is 2π times the in-plane polarisability. One-electron levels are Kohn–Sham eigenvalues above that method's valence band, aligned by the far atoms with no charge correction. They're among the ten bands on either side of the last filled one, less those that spread over the cell. Without spin or spin–orbit coupling each holds two electrons. HSE06's solid reservoirs have r²SCAN+rVV10's cells, which are scaled to its own minimum unless they hold layers, chains or molecules. In a limit that is rich in one of the host's elements, the monolayer sets the other's, and no further compound is considered. A method in which the monolayer is unstable against its elements has no such limits. Heights count from the bent sheet, and nearest atoms are in Å from the defect's middle, with z along the normal. Moments are Hirshfeld's. A small v is a vacancy.", "notes": ["HSE06 suits metals poorly, so its formation energies that rest on metallic Ru are less sure, though the levels don't rest on that. In HSE06, r²SCAN+rVV10 and rev-vdW-DF2 that metal has a cohesion of about 5.3, 6.7 and 7.2 eV an atom.", "Ru_Mo(-1) has opposed moments in HSE06, which favours them, so it may be a broken-symmetry stand-in for the true spin state. Its largest moment is 0.6 μB there, and 0.5 in r²SCAN+rVV10.", "In r²SCAN+rVV10 the level to the charge -2 lies well inside the conduction band, and isn't listed."], "host_values": {"lattice_constants_Å": {"HSE06": [3.281], "r²SCAN+rVV10": [3.304], "rev-vdW-DF2": [3.304]}, "bonds_in_HSE06_Å": {"Mo–Se": [2.51]}, "band_gap_eV": {"HSE06": 1.98, "screened hybrid": 2.44, "r²SCAN+rVV10": 1.57, "rev-vdW-DF2": 1.49, "r²SCAN+rVV10 with spin–orbit coupling": 1.46, "G₀W₀ from r²SCAN, on HSE06's structure": 2.18}, "valence_band_from_the_vacuum_eV": {"HSE06": -5.72, "screened hybrid": -5.99, "r²SCAN+rVV10": -5.58, "rev-vdW-DF2": -5.53, "r²SCAN+rVV10 with spin–orbit coupling": -5.48}, "static_screening_length_in_r²SCAN+rVV10_Å": 49.5, "carriers_trapped_by_the_perfect_sheet": {"about": "In the same cells and methods, the sheet with no defect was searched for a pair of holes or of electrons that traps itself, from joined atoms and broken bonds, and in HSE06 for a single carrier, from a few distortions. A positive depth means that they are lower trapped than in the band, and a negative one that the state is metastable. No barrier to trapping was calculated, and none of this was checked against a measurement.", "states": [{"carriers": "an electron", "structure_in_HSE06": "No bond is made or broken. The largest moment is 0.53 μB, on Mo.", "transition": "(0/-1)", "below_the_conduction_band_eV": {"HSE06": -0.29, "screened hybrid": -0.07}}]}, "formation_energy_eV_per_formula_unit": {"HSE06": -2.31, "r²SCAN+rVV10": -2.05, "rev-vdW-DF2": -1.85}}, "formation_energy_when_neutral_eV": {"from hcp Ru and bcc Mo": {"HSE06": 2.1, "r²SCAN+rVV10": 2.33, "rev-vdW-DF2": 2.26}, "on the two limits": "They are lower bounds, since a guest's own compounds with the host's elements may form first, which can raise them by several eV.", "Mo-rich, with Ru from hcp Ru": {"HSE06": 2.1, "r²SCAN+rVV10": 2.33, "rev-vdW-DF2": 2.26}, "Se-rich, with Ru from hcp Ru": {"HSE06": -0.21, "r²SCAN+rVV10": 0.29, "rev-vdW-DF2": 0.41}}, "charge_with_the_Fermi_level_at_mid_gap": {"HSE06": "0", "screened hybrid": "0", "r²SCAN+rVV10": "0", "rev-vdW-DF2": "0"}, "charges_stable_within_the_gap": {"HSE06": [1, 0, -1], "screened hybrid": [2, 1, 0, -1]}, "charge_transition_levels": [{"transition": "(+2/+1)", "from_the_vacuum_eV": {"HSE06": -5.81, "screened hybrid": -5.79, "r²SCAN+rVV10": -5.8, "rev-vdW-DF2": -5.76, "r²SCAN+rVV10 with spin–orbit coupling": -5.79}, "above_the_valence_band_eV": {"HSE06": -0.09, "screened hybrid": 0.2, "r²SCAN+rVV10": -0.22, "rev-vdW-DF2": -0.22, "r²SCAN+rVV10 with spin–orbit coupling": -0.31}, "below_the_conduction_band_eV": {"HSE06": 2.07, "screened hybrid": 2.24, "r²SCAN+rVV10": 1.79, "rev-vdW-DF2": 1.72, "r²SCAN+rVV10 with spin–orbit coupling": 1.78}}, {"transition": "(+1/0)", "from_the_vacuum_eV": {"HSE06": -5.0, "screened hybrid": -4.95, "r²SCAN+rVV10": -4.98, "rev-vdW-DF2": -5.04, "r²SCAN+rVV10 with spin–orbit coupling": -4.97}, "above_the_valence_band_eV": {"HSE06": 0.72, "screened hybrid": 1.04, "r²SCAN+rVV10": 0.6, "rev-vdW-DF2": 0.49, "r²SCAN+rVV10 with spin–orbit coupling": 0.51}, "below_the_conduction_band_eV": {"HSE06": 1.26, "screened hybrid": 1.4, "r²SCAN+rVV10": 0.97, "rev-vdW-DF2": 1.0, "r²SCAN+rVV10 with spin–orbit coupling": 0.96}}, {"transition": "(0/-1)", "from_the_vacuum_eV": {"HSE06": -3.98, "screened hybrid": -3.96, "r²SCAN+rVV10": -4.01, "rev-vdW-DF2": -3.99, "r²SCAN+rVV10 with spin–orbit coupling": -4.01}, "above_the_valence_band_eV": {"HSE06": 1.74, "screened hybrid": 2.03, "r²SCAN+rVV10": 1.57, "rev-vdW-DF2": 1.54, "r²SCAN+rVV10 with spin–orbit coupling": 1.47}, "below_the_conduction_band_eV": {"HSE06": 0.23, "screened hybrid": 0.41, "r²SCAN+rVV10": 0.0, "rev-vdW-DF2": -0.05, "r²SCAN+rVV10 with spin–orbit coupling": -0.01}}], "agreement_of_the_methods": "HSE06, r²SCAN+rVV10 and rev-vdW-DF2 agree on the sign of the formation energy from the elements, and span 0.23 eV, or 10% of the largest. HSE06, screened hybrid, r²SCAN+rVV10 and rev-vdW-DF2 agree on its charge at mid-gap. From the vacuum, the 4 functionals' (+2/+1) levels span 0.05 eV, or 3% of HSE06's gap. From the vacuum, the 4 functionals' (+1/0) levels span 0.09 eV, or 5% of HSE06's gap. From the vacuum, the 4 functionals' (0/-1) levels span 0.05 eV, or 3% of HSE06's gap.", "states": [{"charge": 2, "method": "HSE06", "net_spin_μB": 0, "structure": "One Ru lies on a site of Mo, with 6 Se at 2.48 Å and 6 Mo at 3.28 Å.", "Bader_charges_e": ["Ru +0.24"], "one_electron_levels_in_the_gap_eV": {"HSE06": ["1.23: empty, 57% on Mo, 26% on Se, 17% on Ru", "1.40 (×2): empty, 41% on Mo, 37% on Se, 22% on Ru"], "r²SCAN+rVV10 with spin–orbit coupling": ["0.73 (×2): empty", "0.85 (×2): empty", "0.89 (×2): empty"]}, "charge_correction_eV": 2.86, "nearest_atoms": ["Ru 0.00 0.00 0.00", "Se -1.63 -0.94 1.62", "Se -1.63 -0.94 -1.62", "Se 0.00 1.87 1.62", "Se 0.00 1.88 -1.62", "Se 1.62 -0.94 1.62", "Se 1.62 -0.94 -1.62", "Mo -1.64 2.84 0.00", "Mo 3.28 0.00 0.00", "Mo -3.28 0.00 0.00", "Mo -1.64 -2.84 0.00", "Mo 1.64 -2.84 0.00", "Mo 1.64 2.84 0.00"]}, {"charge": 1, "method": "HSE06", "net_spin_μB": 1, "structure": "One Ru lies 0.18 Å sideways from a site of Mo, with 6 Se at 2.44 (×2) and 2.50 (×4) Å and 6 Mo at 3.15 (×2), 3.26 (×2) and 3.50 (×2) Å.", "largest_moments_μB": ["Mo 0.38", "Mo 0.38", "Ru 0.23", "Mo -0.05", "Mo -0.05"], "Bader_charges_e": ["Ru +0.27"], "one_electron_levels_in_the_gap_eV": {"HSE06": ["0.34: up, filled, 51% on Mo, 33% on Se, 15% on Ru", "1.55: up, empty, 51% on Mo, 30% on Se, 19% on Ru", "1.70: up, empty, 51% on Mo, 33% on Se, 15% on Ru", "1.48: down, empty, 58% on Mo, 27% on Se, 15% on Ru", "1.60: down, empty, 46% on Mo, 32% on Se, 22% on Ru", "1.83: down, empty, 48% on Mo, 35% on Se, 17% on Ru"], "r²SCAN+rVV10 with spin–orbit coupling": ["0.41: filled", "1.00 (×2): empty", "1.07: empty", "1.17: empty", "1.26: empty"]}, "charge_correction_eV": 0.72, "nearest_atoms": ["Ru 0.00 0.00 0.00", "Se 0.19 1.92 1.59", "Se 0.19 1.92 -1.59", "Se 1.75 -0.80 1.59", "Se 1.75 -0.80 -1.59", "Se -1.55 -0.89 -1.66", "Se -1.54 -0.89 1.66", "Mo -1.52 -2.75 0.00", "Mo -3.15 0.06 0.00", "Mo -1.48 2.91 0.00", "Mo 1.78 -2.74 0.00", "Mo 3.49 0.13 0.00", "Mo 1.86 2.96 0.00"]}, {"charge": 0, "method": "HSE06", "net_spin_μB": 0, "structure": "One Ru lies 0.32 Å sideways from a site of Mo, with 6 Se at 2.41 (×2) and 2.51 (×4) Å and 4 Mo at 3.05 (×2) and 3.26 (×2) Å.", "Bader_charges_e": ["Ru +0.27"], "one_electron_levels_in_the_gap_eV": {"HSE06": ["0.58: filled, 58% on Mo, 30% on Se, 11% on Ru", "1.74: empty, 54% on Mo, 28% on Se, 18% on Ru"], "r²SCAN+rVV10 with spin–orbit coupling": ["0.64 (×2): filled", "1.22 (×2): empty"]}, "nearest_atoms": ["Ru 0.00 0.00 0.00", "Se 0.34 1.94 -1.55", "Se 1.85 -0.67 -1.55", "Se 0.34 1.94 1.56", "Se 1.85 -0.67 1.55", "Se -1.48 -0.86 1.69", "Se -1.48 -0.86 -1.69", "Mo -3.04 0.11 0.00", "Mo -1.43 -2.69 0.00", "Mo -1.35 2.97 0.00", "Mo 1.90 -2.65 0.00", "Mo 2.05 3.04 0.00", "Mo 3.65 0.25 0.00"], "next_states_found": [{"higher_by_eV": {"HSE06": 0.17}, "net_spin_μB": 2, "structure": "One Ru lies 0.17 Å sideways from a site of Mo, with 6 Se at 2.46 (×4) and 2.50 (×2) Å and 6 Mo at 3.15 (×2), 3.35 (×2) and 3.47 (×2) Å."}, {"higher_by_eV": {"HSE06": 0.21}, "net_spin_μB": 0, "structure": "One Ru lies 0.17 Å sideways from a site of Mo, with 6 Se at 2.46 (×4) and 2.50 (×2) Å and 6 Mo at 3.15 (×2), 3.34 (×2) and 3.48 (×2) Å. Its moments are opposed (a broken-symmetry state), so this isn't a true gap between multiplets."}]}, {"charge": -1, "method": "HSE06", "net_spin_μB": 1, "structure": "One Ru lies 0.32 Å sideways from a site of Mo, with 6 Se at 2.42 (×2), 2.49 (×2) and 2.52 (×2) Å and 4 Mo at 3.02, 3.10, 3.21 and 3.46 Å.", "largest_moments_μB": ["Mo 0.63", "Mo -0.51", "Mo 0.49", "Ru 0.30", "Mo -0.12", "Mo 0.05"], "Bader_charges_e": ["Ru +0.31"], "one_electron_levels_in_the_gap_eV": {"HSE06": ["0.68: up, filled, 55% on Mo, 32% on Se, 13% on Ru", "0.99: up, filled, 52% on Mo, 31% on Se, 17% on Ru", "0.71: down, filled, 54% on Mo, 31% on Se, 15% on Ru"], "r²SCAN+rVV10 with spin–orbit coupling": ["0.78: filled", "0.82: filled", "1.04: filled"]}, "charge_correction_eV": 0.72, "nearest_atoms": ["Ru 0.00 0.00 0.00", "Se 1.84 -0.79 1.53", "Se 1.84 -0.79 -1.53", "Se 0.35 1.90 1.57", "Se 0.35 1.90 -1.57", "Se -1.46 -0.93 1.70", "Se -1.46 -0.93 -1.70", "Mo -3.02 0.05 0.00", "Mo -1.41 -2.77 0.00", "Mo -1.33 2.92 0.00", "Mo 2.01 -2.81 0.00", "Mo 3.68 0.11 0.00", "Mo 2.03 3.00 0.00"], "next_states_found": [{"higher_by_eV": {"HSE06": 0.29}, "net_spin_μB": 3, "structure": "One Ru lies on a site of Mo, with 6 Se at 2.49 Å and 6 Mo at 3.34 Å."}]}], "lowest_neutral_shapes_of_the_search": [{"method": "r²SCAN+rVV10, roughly, in the small cell", "above_the_lowest_eV": 0.0, "net_spin_μB": 0, "structure": "One Ru lies 0.29 Å sideways from a site of Mo, with 6 Se at 2.42 (×2) and 2.52 (×4) Å and 4 Mo at 3.08 (×2) and 3.29 (×2) Å."}, {"method": "r²SCAN+rVV10, roughly, in the small cell", "above_the_lowest_eV": 0.1, "net_spin_μB": 2, "structure": "One Ru lies 0.16 Å sideways from a site of Mo, with 6 Se at 2.48 (×4) and 2.52 (×2) Å and 6 Mo at 3.18 (×2), 3.36 (×2) and 3.49 (×2) Å."}], "run_times": ["r²SCAN+rVV10 single point in our DFT code (48 atoms): 16 s on 4 vCPUs (AMD EPYC).", "r²SCAN+rVV10 rough relaxations of the search, up to eight in turn, in our DFT code, 17 runs (48 atoms): 47 to 2,085 s each on 4 vCPUs (AMD EPYC, Intel Xeon).", "relaxations with a learned potential, and not DFT (48 atoms): 2 s on one shared H100.", "relaxations with the learned potential PET-MAD, and not DFT (48 atoms): 85 s on 16 vCPUs (AMD EPYC).", "r²SCAN+rVV10 single point in our DFT code, 6 runs (108 atoms): 37 to 189 s each on 16 vCPUs (AMD EPYC).", "r²SCAN+rVV10 relaxation in our DFT code, 10 runs (108 atoms): 65 to 418 s each on 16 vCPUs (AMD EPYC).", "HSE06 single point in our DFT code (108 atoms): 18 s on one H200.", "HSE06 relaxation in our DFT code, 12 runs (108 atoms): 12 to 31 s each on one H200.", "HSE06 relaxation in our DFT code (108 atoms): 40 s on one H100.", "HSE06 search for a lower electronic state in our DFT code, 4 runs (108 atoms): 41 to 112 s each on one H200.", "r²SCAN+rVV10 search for a lower electronic state in our DFT code, 4 runs (108 atoms): 397 to 617 s each on 16 vCPUs (AMD EPYC, Intel Xeon).", "screened hybrid single point in our DFT code (108 atoms): 23 s on one H200.", "screened hybrid single point with a search for a lower electronic state in our DFT code, 3 runs (108 atoms): 38 to 140 s each on one H200.", "rev-vdW-DF2 single point in our DFT code (108 atoms): 30 s on 16 vCPUs (AMD EPYC).", "rev-vdW-DF2 relaxation with a search for a lower electronic state in our DFT code, 4 runs (108 atoms): 54 to 270 s each on 16 vCPUs (AMD EPYC).", "r²SCAN+rVV10 spin–orbit single point in our DFT code (108 atoms): 14 s on one H200.", "r²SCAN+rVV10 spin–orbit single point with a search for a lower electronic state in our DFT code (108 atoms): 22 s on one H100.", "r²SCAN+rVV10 spin–orbit single point with a search for a lower electronic state in our DFT code, 3 runs (108 atoms): 26 to 58 s each on one H200.", "screened hybrid single point with a search for a lower electronic state in our DFT code (108 atoms): 57 s on one H100."]}